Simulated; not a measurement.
{"formula": "Ba6IrAg2Au", "space_group": "P2_1/c", "property": "electric field gradients and quadrupole couplings", "method": {"name": "r²SCAN", "program": "dft", "known_error": "These runs use's own PAW data, which differ from the ground state's."}, "notes": ["The gradients are for atoms at rest. Vzz is the tensor's principal value of largest size. A coupling is the size of eQVzz/h, for the isotope's tabulated quadrupole moment Q (Stone, IAEA, INDC(NDS)-0833, 2021). A site's number counts its element's sites in the structure's order.", "Spin–orbit coupling is left out, which can move the gradients at and beside Ir and Au. In our tests it moved some heavy elements' by next to nothing, and Bi's in Bi₂Se₃ by over half.", "At Ba1, Ba2, Ba3, Ir and Ag, a coarser mesh of k-points may change the gradient by up to a quarter, or by 0.04 × 10²¹ V/m² where it is small."], "caution": "Some of these results are doubtful; see the notes after them.", "values": {"sites": {"Ba1": {"Vzz_1e21_V_per_m2": 4.07, "asymmetry": 0.76, "isotope": "137Ba", "quadrupole_coupling_size_MHz": 23.2, "highest_NQR_line_MHz": 12.7}, "Ba2": {"Vzz_1e21_V_per_m2": -6.0, "asymmetry": 0.39, "isotope": "137Ba", "quadrupole_coupling_size_MHz": 34.2, "highest_NQR_line_MHz": 17.5}, "Ba3": {"Vzz_1e21_V_per_m2": -5.5, "asymmetry": 0.27, "isotope": "137Ba", "quadrupole_coupling_size_MHz": 31.4, "highest_NQR_line_MHz": 15.9}, "Ir": {"Vzz_1e21_V_per_m2": 1.65, "asymmetry": 0.8, "isotope": "191Ir", "quadrupole_coupling_size_MHz": 32.6, "highest_NQR_line_MHz": 17.9}, "Ag": {"Vzz_1e21_V_per_m2": 2.78, "asymmetry": 0.99}, "Au": {"Vzz_1e21_V_per_m2": -4.33, "asymmetry": 1.0, "isotope": "197Au", "quadrupole_coupling_size_MHz": 57.3, "highest_NQR_line_MHz": 33.1}}}, "structure": {"cell": {"a": 7.953, "b": 8.794, "c": 14.075, "beta": 123.03}, "sites": [["Ba", "4e", 0.1053, 0.0407, 0.2401], ["Ba", "4e", 0.231, 0.6975, 0.0659], ["Ba", "4e", 0.3738, 0.1731, 0.0615], ["Ir", "2a", 0, 0, 0], ["Ag", "4e", 0.3024, 0.1044, 0.7544], ["Au", "2d", 0.5, 0, 0.5]], "relaxed_in": "r²SCAN", "starting_structure": "a calculated one from the Alexandria database"}, "ground_state": {"method": "r²SCAN", "program": "dft", "energy_above_hull_meV_per_atom": null, "magnetic_order": "none"}, "notes_on_the_results": {"notes": ["By Löwdin's projections in the DFT code, Au's d orbitals hold 9.72 electrons, and dxy + dx²−y² − (dxz + dyz)/2 − dz² is −0.01, with z along the axis of Vzz. These counts move charge from anions to cations, so they compare only between sites with like neighbours, and to about 0.03 electron. A positive imbalance makes Vzz more positive, but uneven p orbitals, which aren't counted, often outweigh it.", "The gradient at Au is less sure than the known error says. Those of linear gold(I) were 11 to 38% too small, and those of square-planar gold(III) up to 1.9 mm/s off, most of all where the measured one is near zero.", "The gradient at Ir is less sure than the known error says.", "Where the asymmetry is near 1, Vzz's sign and axis say little.", "The remaining notes are on the crystal's structure and ground state.", "We don't give the energy above the hull, which is in doubt."]}, "run_times": {"this_property": ["r²SCAN single point with electric field gradients (20 atoms, 252 k-points): 84 s on 16 vCPUs (Intel Xeon).", "r²SCAN single point with electric field gradients on a coarser k-mesh as a check (20 atoms, 120 k-points): 4.4 min on 4 vCPUs (Intel Xeon).", "r²SCAN single point (20 atoms, 120 k-points): 61 s on 16 vCPUs (Intel Xeon).", "Together these used 56 vCPU-minutes."]}}